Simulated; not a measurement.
{"formula": "As2Te3", "space_group": "C2/m", "property": "a dopant's or impurity's charge states, levels and formation energy", "of": {"defect": "Gd on As's site", "site": ["As", "4i", 0.1175, 0, 0.4386]}, "series": ["Guests on As's site in As2Te3 (C2/m)", "Gd on As's site in different crystals"], "results": {"r²SCAN+rVV10": {"method": {"name": "r²SCAN+rVV10 supercell at one k-point, searched from several starting structures in PBEsol, corrected for its size, and set against HSE06's band edges, with the energies of the states that are stable or nearly so from a larger supercell of 100 atoms at four k-points, with the 4f electrons of Gd held in the core, as many as Gd³⁺ has", "program": "VASP 6.6.1 for the supercells and the alignment of the band edges, and our DFT code for the host's permittivities, gap in HSE06 and competing phases, with our own scripts for the search, the relaxations and the size correction", "known_error": "As it's run here, against 16 measured levels of s and p elements on a site (12 in Si or Ge), this method was 0.09 eV off on average, or 7% of the gap (34% at worst), where guessing mid-gap is 31% off. That passed our mark. It gave no value for 2 more. For impurities of all sorts it missed our pass mark in Ge, since it lacked over a fifth of the levels and it often mistook the change from one guest to another: 29 levels were 24% of the gap off on average, and mostly too high. The tests of the method as it's run here weren't blind: the calculation, and our rules for which values count, were refined after results on those cases had been seen, though nothing was fitted to them. Any level at which the 4f shell of Gd gains or loses an electron is missing, and so is any charge that needs one. Formation energies were checked only for 8 interstitial 3d metals in Si, and were 0.43 eV (16%) from measured ones on average, and mostly too low.", "formation_energies": "They are VASP's, all raised by 0.01 eV, which is our DFT code's difference from it on single points at a charge of 0, each with its own elements. That is because VASP's PAW files here are lighter."}, "values": {"host_band_gap_in_HSE06_eV": 0.76, "stable_charges": [0], "transition_levels": [], "formation_energy_with_fermi_level_at_valence_band_top_eV": {"0": 0.8, "-1": 1.85}, "formation_energy_with_fermi_level_in_mid_gap_eV": 0.8, "growth_for_these_energies": {"favours_the_defect": "most", "chemical_potentials_from_elements_at_0_K_eV": {"Gd": -4.43, "As": 0.0}, "in_equilibrium_with": ["elemental As", "solid GdTe₃ (structure by analogy)"]}}, "bader_charges": {"method": "Bader's partition of r²SCAN+rVV10's density in our DFT code, on VASP's structures and spins, in units of e. They are usually much smaller than formal charges.", "by_the_cell's_charge": {"0": {"guest": 1.66, "atom_that_it_replaces": 0.08, "nearest_neighbours": [{"element": "As", "count": 1, "mean_charge": 0.04, "in_the_perfect_crystal": 0.08}, {"element": "Te", "count": 7, "mean_charge": -0.33, "in_the_perfect_crystal": -0.08}]}}}, "second_code": {"method": "Our DFT code repeated the stable states in r²SCAN+rVV10 as single points on VASP's structures and spins, with its own PAW files and its own energies of the elements. It then searched each for a lower electronic state, with the spin free and the atoms held. The structures, the band edges, any change in a larger supercell and any hydrogen-like estimate are taken from the first calculation, so those aren't checked.", "formation_energy_from_the_elements_in_mid_gap": {"VASP_eV": -3.64, "dft_eV": -3.63, "difference_as_percent": 0.2}, "search_by_charge": {"0": "It found no state more than 0.05 eV lower."}}}, "HSE06": {"method": {"name": "HSE06 supercell at one k-point, with the atoms relaxed from where r²SCAN+rVV10 left them after a search in PBEsol, and also from where the other hybrid did, and corrected for its size, with r²SCAN+rVV10's changes of energy in a larger supercell of 100 atoms at four k-points, with the 4f electrons of Gd held in the core, as many as Gd³⁺ has", "program": "Our DFT code, after the semilocal runs in VASP 6.6.1, with our own scripts for the search, the relaxations and the size correction", "known_error": "As it's run here, against 18 measured levels of s and p elements on a site (13 in Si or Ge), this method was 0.08 eV off on average, or 9% of the gap (36% at worst), and mostly too high, where guessing mid-gap is 32% off. That passed our mark. For impurities of all sorts it missed our pass mark in Ge, since it lacked over a fifth of the levels and it often mistook the change from one guest to another: 30 levels were 24% of the gap off on average, and mostly too high. The tests of the method as it's run here weren't blind: the calculation, and our rules for which values count, were refined after results on those cases had been seen, though nothing was fitted to them. Any level at which the 4f shell of Gd gains or loses an electron is missing, and so is any charge that needs one."}, "values": {"host_band_gap_eV": 0.73, "stable_charges": [0], "transition_levels": []}}, "DD-RSH-CAM": {"method": {"name": "DD-RSH-CAM supercell at one k-point, with the atoms relaxed from where r²SCAN+rVV10 left them after a search in PBEsol, and also from where the other hybrid did, and corrected for its size, with r²SCAN+rVV10's changes of energy in a larger supercell of 100 atoms at four k-points, with the 4f electrons of Gd held in the core, as many as Gd³⁺ has", "program": "Our DFT code, after the semilocal runs in VASP 6.6.1, with our own scripts for the search, the relaxations and the size correction", "known_error": "As it's run here, against 16 measured levels of s and p elements on a site (13 in Si or Ge), this method was 0.10 eV off on average, or 10% of the gap (42% at worst), and mostly too high, where guessing mid-gap is 31% off. That passed our mark. It gave no value for 2 more. For impurities of all sorts it missed our pass mark in Ge, since it lacked over a fifth of the levels and it often mistook the change from one guest to another: 30 levels were 23% of the gap off on average, and mostly too high. The tests of the method as it's run here weren't blind: the calculation, and our rules for which values count, were refined after results on those cases had been seen, though nothing was fitted to them. Any level at which the 4f shell of Gd gains or loses an electron is missing, and so is any charge that needs one."}, "values": {"host_band_gap_eV": 0.6, "stable_charges": [0], "transition_levels": []}}}, "formation_energy_from_the_elements_in_mid_gap": {"about": "The guest comes from its element at 0 K, and any atom that it replaces returns to its own, so no compound limits their chemical potentials. The Fermi level is in the middle of HSE06's gap, and each method has its own lowest charge there. The elements have r²SCAN's structures and magnetic orders in each method, but for weak moments and moves worth under 0.05 eV, and any change that r²SCAN found in a larger supercell is added in each. Unless it's noted otherwise, the r²SCAN and rev-vdW-DF2 values are VASP's, shifted by our DFT code's difference from it on single points in r²SCAN. The HSE06 value comes from the same code and supercells as its levels, with no dispersion forces. The rev-vdW-DF2 value comes from single points in VASP on r²SCAN's structures and spins, at each charge within 0.5 eV of the lowest in r²SCAN. HSE06's and rev-vdW-DF2's formation energies haven't been checked against measurements. The 4f electrons of Gd are held in the core, in the metal too, which may move all these values alike by some tenths of an eV.", "r²SCAN+rVV10": {"program": "VASP, shifted towards our DFT code", "charge": 0, "energy_eV": -3.63}, "HSE06": {"program": "our DFT code", "charge": 0, "energy_eV": -3.7, "by_charge_with_fermi_level_at_valence_band_top_eV": {"0": -3.7}}, "rev-vdW-DF2": {"program": "VASP, shifted towards our DFT code", "charge": 0, "energy_eV": -3.09}, "agreement": {"on_the_sign": "they agree", "spread_eV": 0.61, "spread_as_percent_of_the_mean_size": 18}}, "explaining_quantities": {"about": "These are for the first supercell, and the charges that came out stable, except those whose energy is only an estimate. Each functional relaxes from the last one's structure, and stops once it's predicted to gain under 8 meV more (16 in r²SCAN, after its first step), so distances may be a few hundredths of an Å off its own minimum, or still the last one's. One k-point can split bonds that should be equal, by as much as 6% for a soft centre in a narrow gap, and so a splitting of that size doesn't show a real distortion. A guest's move off its site may be false too. Orbitals are Kohn–Sham ones at the supercell's one k-point, which misses the band edges, and count from that functional's own valence-band top with no correction for the cell's charge, so they aren't transition levels. The nearest atoms needn't all be bonded.", "host_band_edges_on_r²SCAN+rVV10's_structure_with_the_mean_potentials_aligned": {"r²SCAN+rVV10": {"valence_band_top_eV": 0.0, "conduction_band_bottom_eV": 0.52}, "HSE06": {"valence_band_top_eV": -0.15, "conduction_band_bottom_eV": 0.61}}, "host_static_permittivity_in_r²SCAN_principal_values": [21.2, 119.8, 139.8], "r²SCAN+rVV10": {"moments_and_shares": "within VASP's atomic spheres", "nearest_atoms_of_the_replaced_atom_Å": {"Te": [2.61, 2.69, 2.7]}, "by_charge": {"0": {"nearest_atoms_Å": {"Te": [3.15, 3.15, 3.15, 3.15, 3.34, 3.34], "As": [3.31]}, "guest_off_its_site_Å": 0.87, "largest_move_of_a_host_atom_Å": 0.46, "the_cell's_moment_μB": 0, "highest_filled_orbital": {"eV": -0.17, "percent_on_the_guest": 2}, "lowest_empty_orbital": {"eV": 0.66, "percent_on_the_guest": 4}}}}, "HSE06": {"moments_and_shares": "Hirshfeld's and Voronoi's, in our DFT code", "nearest_atoms_of_the_replaced_atom_Å": {"Te": [2.59, 2.68, 2.69]}, "by_charge": {"0": {"nearest_atoms_Å": {"Te": [3.14, 3.14, 3.15, 3.15, 3.36, 3.36], "As": [3.36]}, "guest_off_its_site_Å": 0.85, "largest_move_of_a_host_atom_Å": 0.47, "the_cell's_moment_μB": 0, "highest_filled_orbital": {"eV": -0.22, "percent_on_the_guest": 1}, "lowest_empty_orbital": {"eV": 0.96, "percent_on_the_guest": 3}}}}, "DD-RSH-CAM": {"moments_and_shares": "Hirshfeld's and Voronoi's, in our DFT code", "nearest_atoms_of_the_replaced_atom_Å": {"Te": [2.6, 2.69, 2.69]}, "by_charge": {"0": {"nearest_atoms_Å": {"Te": [3.14, 3.14, 3.15, 3.15, 3.34, 3.34], "As": [3.38]}, "guest_off_its_site_Å": 0.83, "largest_move_of_a_host_atom_Å": 0.62, "the_cell's_moment_μB": 0, "highest_filled_orbital": {"eV": -0.21, "percent_on_the_guest": 1}, "lowest_empty_orbital": {"eV": 0.86, "percent_on_the_guest": 4}}}}}, "structure": {"host": {"relaxed_in": "r²SCAN+rVV10", "relaxed_by": "our DFT code", "cell": {"a": 14.613, "b": 4.022, "c": 9.989, "beta": 94.73}, "sites": [["As", "4i", 0.1175, 0, 0.4386], ["As", "4i", 0.2951, 0, 0.8586], ["Te", "4i", 0.1283, 0, 0.9679], ["Te", "4i", 0.2785, 0, 0.3361], ["Te", "4i", 0.4653, 0, 0.7121]], "starting_structure": "a measured one from the Crystallography Open Database"}, "defect_in_r²SCAN+rVV10": {"supercell_vectors_Å": [[-0.856, 0.0, 9.952], [7.307, -10.054, 0.024], [7.307, 10.054, 0.024]], "the_16_nearest_atoms_from_the_guest_by_charge_Å": {"0": [["Te", 2.59, 0.0, -1.61], ["Te", 1.81, -2.06, 1.55], ["Te", 1.81, 2.06, 1.55], ["Te", -0.84, -2.07, -2.22], ["Te", -0.84, 2.07, -2.23], ["As", -3.28, 0.0, 0.44], ["Te", -1.9, 1.92, 1.96], ["Te", -1.9, -1.92, 1.96], ["As", 0.17, 4.09, -0.82], ["As", 0.17, -4.1, -0.82], ["As", 1.85, -1.94, -3.44], ["As", 1.85, 1.94, -3.45], ["As", 2.6, 0.0, 3.7], ["Te", 0.06, 0.0, 4.65], ["As", 4.33, -2.0, 0.69], ["As", 4.33, 2.0, 0.69]]}}}, "notes": {"on all the methods": ["Charges from +2 to −2 were calculated, in a supercell of 50 atoms whose images lie 10.0 Å apart. There, at one mean-value k-point, away from Γ, VASP relaxed 63 defect structures with PBEsol, and then, with r²SCAN+rVV10, the best at each charge that the defect held. A relaxation stops, often at its first step in the second functional, once it is predicted to gain under 4 meV more in the first or 8 meV in the second (16 after its first step), and that gain is counted. One that runs out of steps may have up to 50 meV left. The size correction (after Kumagai and Oba) uses a static permittivity of 21 to 140 by axis. Of the structures in PBEsol, 8 began from random distortions on the reported site, at charges of 0 and −1. Where PBEsol left other forms near the best there, the lowest few were relaxed in r²SCAN+rVV10 too. That stage found no clearly lower state that is counted. Since the first supercell's size can decide between close structures, one more of them, at a charge of −1, was relaxed in r²SCAN+rVV10 in a larger one too. No clearly lower state came of that. Each of two sites of As had its own search through the charges. The numbers here are for the site As1, on which the defect costs least in r²SCAN+rVV10, to within 0.1 eV, in mid-gap.", "The 4f electrons of Gd are held in the core, so any band edge, level or trapping that they would bring is left out.", "The levels on the other site are only for information, and are from r²SCAN+rVV10's energies in the first supercell, counted from HSE06's valence-band top. On As2 it costs 0.02 eV more in mid-gap, and has no level in the gap, though that isn't settled. On As2 the levels aren't settled, since at a charge of +2, −1 and −2 a rearrangement reached the far half of the cell. Started from the same rearrangement, the perfect supercell gains nothing that matters in PBEsol, so the rearrangement is the defect's own, and reaches too far for this cell. So a lower state on another site may have been missed.", "An electron that might trap itself beside it wasn't sought.", "Only the nearest neighbours are listed, so longer bonds may be left out.", "An element's sites are numbered in the order in which the structure lists them.", "Every value leaves out spin–orbit coupling, which in r²SCAN+rVV10 narrows the host's gap by 0.14 eV (26%).", "The host was relaxed with its symmetry kept. On a coarser k-mesh that both codes took, VASP's gap with the supercell's PAW files differs from our DFT code's in HSE06 by −0.042 eV (−5.5%), and in DD-RSH-CAM by −0.019 eV (−3.1%). The conduction-band bottom is set by our DFT code's gap, so depths below it from VASP's cells would change by as much against VASP's own.", "DD-RSH-CAM's share of exact exchange comes from the electronic permittivity in r²SCAN, and wasn't made self-consistent. Fitted to the screening in the random-phase approximation on r²SCAN's bands, its inverse range is 1.20 Å⁻¹.", "The search can still miss a lower structure. In 91 settled defects of a random sample, twelve further random starting structures at each charge that they held lowered the least energy at some Fermi level by over 0.1 eV in 11, in r²SCAN's first supercell. The median of those falls was 0.4 eV (17% of the gap), and the largest 1.9 eV. Counting unstable charges too, 27 of 424 states fell by over 0.1 eV. This record's values include no such further random structures.", "To scale any error here, 0.1 eV is 13% of this crystal's gap in HSE06. The tests and other runs of ours that the methods' notes cite mostly used earlier builds of the programs."], "on r²SCAN+rVV10": ["Aligned by the mean electrostatic potential, HSE06's valence-band top lies 0.15 eV below r²SCAN+rVV10's, and its conduction-band bottom 0.09 eV above r²SCAN+rVV10's, whose gap is 0.52 eV with the supercell's settings. Unless it is said below, a deep level stays put while those edges move, so its depth changes by that edge's shift.", "With r²SCAN+rVV10, VASP also relaxed the states that are stable or nearly so in a larger supercell, of 100 atoms whose images lie 14.6 Å apart, and corrected them likewise. That changed their energies by +0.27 eV at 0 and +0.49 eV at −1. In that cell they and the perfect crystal were last relaxed with four k-points in place of one, which by itself changed their energies by up to 0.02 eV, except that a state with a trapped or a widely spread carrier kept one, and takes that change from a state without it. The results include those changes, while the structures are the first cell's. Any other charge takes the change of the nearest one that was repeated. Counting from the valence-band top, the first cell alone gave no level in the gap. A still larger cell might move the formation energy by up to as much again, either way.", "The defect is neutral at every Fermi level, with no level in the gap. No negative state was found to be stable in the gap (though the crossing (0/−1) lies only 0.29 eV inside the conduction band).", "At a charge of −1, where it isn't stable, the last carriers may be the band's own, which only so small a cell holds near the defect.", "The chemical potentials rest on energies at 0 K in r²SCAN+rVV10, by our DFT code, of the elements, the host and any competing phases, each relaxed within its symmetry and searched for lower magnetic states in small cells. Those phases were picked from lists of known and predicted crystals by earlier calculations and learned potentials' estimates, so one may have been missed. Unmeasured cells that seem to be only the host with a little of the guest weren't counted.", "The potentials depend on a compound of which our lists have no measured structure. If it isn't really so stable, the defect would usually cost less.", "In our DFT code's runs too the 4f electrons of Gd were held in the core, which can put a potential that is counted from the metal some tenths of an eV off."], "on HSE06": ["Our DFT code then relaxed the perfect cell and three of the defect's structures in HSE06, on the same lattice but without dispersion forces. The perfect cell's atoms moved by up to 0.03 Å, which gained 0.08 eV, and the defect's structures were given the same moves beforehand. The valence-band top and the gap of 0.73 eV are HSE06's by our DFT code for the crystal's own cell, whose atoms were relaxed likewise, but on a k-mesh and with its symmetry kept. That narrowed the gap by 0.03 eV.", "At each structure's end our DFT code searched for a lower electronic state, with the net spin free. The atoms were held in that search, so it can miss a state that is lower only once they have moved. For the states that count it found none more than 0.03 eV lower.", "At a charge of 0 the defect was also relaxed from the structure and spin that it has in DD-RSH-CAM, which gave no clearly lower state that it holds tightly.", "With r²SCAN+rVV10, VASP also relaxed the states that are stable or nearly so in a larger supercell, of 100 atoms whose images lie 14.6 Å apart, and corrected them likewise. That changed their energies by +0.27 eV at 0 and +0.49 eV at −1. In that cell they and the perfect crystal were last relaxed with four k-points in place of one, which by itself changed their energies by up to 0.02 eV, except that a state with a trapped or a widely spread carrier kept one, and takes that change from a state without it. HSE06 wasn't run in that cell, and its energies at those charges are given the same changes. Any other charge takes the change of the nearest one that was repeated.", "The defect is neutral at every Fermi level, with no level found in the gap. No positive state was found to be stable in the gap. No negative state was found to be stable in the gap (though the crossing (0/−1) lies only 0.28 eV inside the conduction band).", "Counting from the valence-band top, the study from r²SCAN+rVV10's energies, in HSE06's gap of 0.76 eV on r²SCAN's structure, has no level in the gap.", "The defect's own relaxation in HSE06 gained 0.03 eV at 0 and 0.03 eV at −1."], "on DD-RSH-CAM": ["Our DFT code then relaxed the perfect cell and three of the defect's structures in DD-RSH-CAM, on the same lattice but without dispersion forces. The perfect cell's atoms moved by up to 0.02 Å, which gained 0.01 eV, and the defect's structures were given the same moves beforehand. The valence-band top and the gap of 0.60 eV are DD-RSH-CAM's by our DFT code for the crystal's own cell, whose atoms were relaxed likewise, but on a k-mesh and with its symmetry kept. That hardly changed the gap. DD-RSH-CAM's share of exact exchange falls from 100% at short range to 3% at long range, which is the inverse of the crystal's electronic permittivity, and is half way between at 0.4 Å.", "At each structure's end our DFT code searched for a lower electronic state, with the net spin free. The atoms were held in that search, so it can miss a state that is lower only once they have moved. For the states that count it found none more than 0.03 eV lower.", "At a charge of 0 the defect was also relaxed from the structure and spin that it has in HSE06, which gave no clearly lower state that it holds tightly.", "With r²SCAN+rVV10, VASP also relaxed the states that are stable or nearly so in a larger supercell, of 100 atoms whose images lie 14.6 Å apart, and corrected them likewise. That changed their energies by +0.27 eV at 0 and +0.49 eV at −1. In that cell they and the perfect crystal were last relaxed with four k-points in place of one, which by itself changed their energies by up to 0.02 eV, except that a state with a trapped or a widely spread carrier kept one, and takes that change from a state without it. DD-RSH-CAM wasn't run in that cell, and its energies at those charges are given the same changes. Any other charge takes the change of the nearest one that was repeated.", "The defect is neutral at every Fermi level, with no level found in the gap. No positive state was found to be stable in the gap. No negative state was found to be stable in the gap (though the crossing (0/−1) lies only 0.32 eV inside the conduction band).", "Counting from the valence-band top, the study from r²SCAN+rVV10's energies, in HSE06's gap of 0.8 eV, has no level in the gap.", "The defect's own relaxation in DD-RSH-CAM gained 0.04 eV at 0 and 0.01 eV at −1."]}, "run_times": ["HSE06 single point, with a search for lower states, in our DFT code (50 atoms): 418 s on 8 vCPUs (AMD EPYC).", "HSE06 relaxation, with a search for lower states, in our DFT code, 4 runs (50 atoms): 514 to 1,298 s each on 8 vCPUs (AMD EPYC, Intel Xeon).", "HSE06 band edges of the host in our DFT code, 2 runs (10 atoms): 55 to 109 s each on 16 vCPUs (AMD EPYC, Intel Xeon).", "HSE06 relaxation of the host's own cell in our DFT code (10 atoms): 131 s on 8 vCPUs (Intel Xeon).", "DD-RSH-CAM single point, with a search for lower states, in our DFT code (50 atoms): 951 s on 8 vCPUs (Intel Xeon).", "DD-RSH-CAM relaxation, with a search for lower states, in our DFT code, 5 runs (50 atoms): 337 to 2,192 s each on 8 vCPUs (AMD EPYC, Intel Xeon).", "DD-RSH-CAM band edges of the host in our DFT code, 2 runs (10 atoms): 39 to 65 s each on 16 vCPUs (AMD EPYC).", "DD-RSH-CAM relaxation of the host's own cell in our DFT code (10 atoms): 118 s on 8 vCPUs (Intel Xeon).", "HSE06 single point of a reference in our DFT code, 2 runs (2 atoms): 19 to 49 s each on 8 vCPUs (AMD EPYC, Intel Xeon).", "r²SCAN+rVV10 single point, with a search for lower states, in our DFT code, 2 runs (50 atoms): 44 to 174 s each on 8 vCPUs (AMD EPYC, Intel Xeon).", "r²SCAN+rVV10 single point of a reference in our DFT code, 2 runs (2 atoms): 6 to 17 s each on 8 vCPUs (AMD EPYC, Intel Xeon)."]}